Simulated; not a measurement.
{"formula": "Y10RuAl3", "space_group": "P6_3/mmc", "property": "plasma frequency and Fermi velocity", "method": {"name": "r²SCAN", "program": "The DFT code and BoltzTraP2 26.3.1", "known_error": "In our tests on 28 metals, its plasma frequencies missed the measured ones by 13% in the median and were mostly too high, most of all in the magnets Fe and FeSn, at 1.7 and 2.6 times the measured."}, "notes": ["BoltzTraP2 interpolated the bands from 400 irreducible k-points. The sums over the Fermi surface are at 300 K, without spin–orbit coupling. The plasma frequency is Drude's, unscreened. All electrons are taken to have one mean free path λ, which isn't calculated. Correlations that make electrons heavier are left out."], "values": {"plasma_frequency_eV": 1.54, "rms_fermi_velocity_1e5_m_per_s": 1.8, "resistivity_times_mean_free_path_1e-16_ohm_m2": 41.3, "lowest_plasma_frequency_eV": 1.33, "highest_plasma_frequency_eV": 1.64, "resistivity_times_mean_free_path_along_best_axis_1e-16_ohm_m2": 37.2, "resistivity_times_mean_free_path_along_worst_axis_1e-16_ohm_m2": 53.0}, "structure": {"cell": {"a": 9.61, "c": 9.619}, "sites": [["Y", "2a", 0, 0, 0], ["Y", "6h", 0.5406, 0.0812, 0.25], ["Y", "12k", 0.2081, 0.4162, 0.0604], ["Ru", "2c", "1/3", "2/3", 0.25], ["Al", "6h", 0.8873, 0.7746, 0.25]], "relaxed_in": "r²SCAN", "starting_structure": "a measured one from the Crystallography Open Database"}, "ground_state": {"method": "r²SCAN", "program": "dft", "energy_above_hull_meV_per_atom": 0, "magnetic_order": "none"}, "notes_on_the_results": {"notes": ["The plasma frequency is 1.64 eV in the ab plane and 1.33 along c, with a root mean square of 1.54. On their own k-mesh, these sums have 0.77 states per eV and atom at the Fermi level.", "The resistivity times λ is 37.2 × 10⁻¹⁶ Ω m² in the ab plane and 53.0 along c, with a harmonic mean of 41.3."]}, "run_times": {"this_property": ["r²SCAN single point with band energies, 9 runs (28 atoms, 4×4×4 k-mesh): from 14 s (bands at 15 k-points) to 1.8 min (bands at 320 k-points) on 16 vCPUs (AMD EPYC), summing to 10 min.", "BoltzTraP2, band interpolation and Boltzmann transport, 5 runs (28 atoms): from 3 s (14 bands, 15 irreducible k-points) to 8 s (16 bands, 400 irreducible k-points) on 4 vCPUs (AMD EPYC), summing to 23 s.", "Together these used 2.7 vCPU-hours."]}}